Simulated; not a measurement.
{"formula": "LaMgMnGe2", "space_group": "I-4m2", "property": "optical response and colour of a metal", "method": {"name": "r²SCAN", "program": "dft", "known_error": "In our tests on 21 metals, its reflectance near 633 nm missed the measured one by 4 percentage points in the median, but by 19 to 28 in copper, TiN and AuAl₂, and in an earlier test by 38 in VN."}, "notes": ["The spectrum is that of independent particles, without local fields or spin–orbit coupling. The free electrons' damping isn't calculated, but taken as 0.1 eV. The transitions between bands are smeared by 0.1 eV, and their lifetimes, which would smooth peaks and dips, are left out.", "A reflectance is a flat surface's at normal incidence, and the colour is that of its mirror reflection in daylight. They and ε are means over polarisations. The film is free-standing and has that mean ε, and the sunlight is AM1.5G. The sphere is far smaller than the wavelength, and a value for a range is a mean over photon energy.", "These are the figures of the magnetic order that is given, and can change much with that order. The plasma energy and colour can be far off if the moments are false. r²SCAN misplaces the f levels of La, so the transitions from or to them are unreliable.", "The lowest plasmon is taken as the first energy at which ε₁ rises through zero with an ε₂ under 2, or under 5 if that zero is sharp. The strongest peak of energy loss can lie far higher. Over 8 eV ε₁ often grazes zero, so the plasmon can be many eV wide, and another zero could have counted. Its energy hasn't been tested against measurement.", "The remaining notes are on the crystal's structure and ground state.", "r²SCAN can give a metal moments that are too large, or that the real one lacks, and can choose the wrong order."], "structure": {"cell": {"a": 4.298, "c": 11.326}, "sites": [["La", "2a", 0, 0, 0], ["Mg", "2c", 0, 0.5, 0.25], ["Mn", "2d", 0, 0.5, 0.75], ["Ge", "4e", 0, 0, 0.3857]], "relaxed_in": "r²SCAN", "starting_structure": "a calculated one from the Open Quantum Materials Database"}, "values": {"unscreened_plasma_energy_of_free_electrons_eV": 3.19, "least_unscreened_plasma_energy_over_polarisations_eV": 2.84, "polarisation_of_plasmon_and_onset": "along c", "lowest_plasmon_eV": 14.22, "interband_onset_eV": null, "reflectance_percent": {"450 nm": 47, "550 nm": 49, "633 nm": 50, "650 nm": 49}, "permittivity_at_633_nm": {"ε1": 5.7, "ε2": 19}, "interband_ε2": {"0.5 eV": 42, "0.75 eV": 30, "1 eV": 23, "1.25 eV": 19, "1.5 eV": 18, "2 eV": 19, "3 eV": 13, "5 eV": 9.5}, "colour_CIELAB": {"L*": 75, "a*": 0, "b*": 2, "C*": 2}, "sunlight_absorbed_by_an_opaque_piece_percent": 50, "daylight_through_a_10_nm_film_percent": 26, "width_of_hyperbolic_range_eV": 0.0, "absorption_of_a_small_sphere_in_water_um2_per_um3": {"400 to 700 nm": 14, "700 to 1350 nm": 5.6}, "mean_interband_ε2_from_800_to_2500_nm": 25}, "ground_state": {"method": "r²SCAN", "program": "dft", "energy_above_hull_meV_per_atom": 18, "magnetic_order": "ferromagnetic"}, "notes_on_the_results": {"notes": ["The free electrons' plasma energy is 3.19 eV (2.8 across c and 3.8 along c). The plasmon is given for light polarised along c, where the crystal conducts best. With the transitions between bands, the lowest plasmon lies at 14.22 eV, where that polarisation's ε₁ rises through zero and ε₂, with the free electrons' part, is 0.32.", "Up to 8 eV, the mean ε₂ of the transitions between bands has a local peak of 42 at 0.5 eV. For light polarised along c, the ε₂ of the transitions between bands is already over 1 at 0.3 eV, the lowest energy that is looked at, so no onset is given. A clear window, in which it stays under 1 just above the plasmon, is looked for only where the plasmon lies under 5 eV.", "At 633 nm, by axis, ε is 9.6 + 18i across c and −2.1 + 20i along c. Depending on the polarisation, it reflects 47% across c and 56% along c, a contrast of 9 points.", "The absorption of a small sphere of it in water has no strong, clear peak between 0.5 and 5 eV, but rises to 54 μm² per μm³ by 5 eV. The sphere's plasmon needs ε₁ near −3.5 and a small ε₂.", "From 0.54 eV to 4.11 eV, ε₁ is negative for one polarisation and positive for another. But to count as hyperbolic it has to be larger in size than ε₂ in both, and no such range is 0.05 eV wide. Within that stretch it comes nearest at 0.91 eV, where ε is 7.0 + 21i across c and −12 + 36i along c."]}, "run_times": {"this_property": ["r²SCAN single point with independent-particle optics (5 atoms, 1,024 k-points, 83 bands, k·p interpolation between the k-points, spin-polarised): 2.7 min on 4 vCPUs (AMD EPYC)."]}}